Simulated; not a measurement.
{"formula": "MnFeTi(PO4)3", "space_group": "R3c", "property": "altermagnetism and spin splitting", "method": {"name": "r²SCAN+U (U = 1.7 eV on Mn, 2.5 eV on Fe and 1.4 eV on Ti)", "program": "dft", "known_error": "Its classing of a given order agreed with a second analysis for all 137 antiferromagnets in our tests, and r²SCAN overstated the largest splitting by 40% in the one metal that we set against photoemission (Yang et al., arXiv:2405.12575)."}, "notes": ["The remaining notes are on the crystal's structure and ground state.", "In our tests on oxides, the gap in r²SCAN with a U missed measured ones by 0.5 eV on average, and was about as often too wide as too narrow.", "r²SCAN+U can choose the wrong magnetic order, or give one to a crystal that really has none."], "structure": {"cell": {"a": 8.572, "c": 20.961}, "sites": [["Mn", "6a", 0, 0, -0.0001], ["Fe", "6a", 0, 0, 0.1431], ["Ti", "6a", 0, 0, 0.3526], ["P", "18b", -0.0013, 0.2929, 0.2468], ["O", "18b", 0.0213, 0.1834, 0.9196], ["O", "18b", 0.1413, 0.4674, 0.8539], ["O", "18b", 0.1454, 0.4766, 0.9737], ["O", "18b", 0.1658, 0.4809, 0.2429]], "relaxed_in": "r²SCAN+U (U = 1.7 eV on Mn, 2.5 eV on Fe and 1.4 eV on Ti)", "starting_structure": "a calculated one from the Materials Project"}, "values": {"is_altermagnet": true, "largest_spin_moment_within_a_sphere_μB": 4.33, "wave_type": "g", "mean_splitting_in_the_top_1_eV_of_filled_states_eV": 0.009, "mean_splitting_in_the_bottom_1_eV_of_empty_states_eV": 0.004, "largest_splitting_in_those_filled_states_eV": 0.078, "is_clearly_below_other_sorts_of_order": true, "best_other_order_less_best_altermagnet_meV_per_magnetic_atom": 2.5}, "ground_state": {"method": "r²SCAN+U", "program": "dft", "energy_above_hull_meV_per_atom": 0, "magnetic_order": "antiferromagnetic"}, "notes_on_the_results": {"notes": ["In the calculated order, spins are opposed in all of the Fe–Mn pairs at 3.00 Å. The real crystal's pattern can be another.", "It is an altermagnet, of g-wave type. No translation or inversion takes one spin's atoms to the other's, but a glide reflection does. So the two spins' bands are split, with a sign that changes across four surfaces through Γ. Of the orders that were searched, the best that isn't an altermagnet lies 2.5 meV per Mn or Fe atom higher. An order that alternates from cell to cell is no altermagnet. For each of the 3 distinct ways to double the cell, the one that is most like this order was also run, with no atom moved from this order's own relaxed structure. The lowest of those, which alternates across the (012) planes, lies 4.8 meV per Mn or Fe atom higher. The energy that is given for the best other order counts the lowest of the doubled cells too.", "The splittings leave out spin–orbit coupling, and are between each band and the same band of the other spin at its k-point. A mean splitting is over a mesh of 251 k-points that is skewed to keep off the planes where symmetry allows no splitting. The largest splitting found in the top 1 eV of the filled states is 0.078 eV, between −0.72 and −0.64 eV from the valence top, at a point near k = (0.18, 0.22, 0.82). Bands are paired in order of energy, which understates a splitting where they cross. Here k is in the reciprocal axes of the conventional cell."]}, "run_times": {"this_property": ["r²SCAN+U single point with band energies (36 atoms, 108 k-points, bands at 125 k-points, spin-polarised): 2.2 min on 16 vCPUs (AMD EPYC).", "r²SCAN+U single point, 4 runs (spin-polarised): from 26 s to 72 s (both of those: 72 atoms, 32 k-points) on 16 vCPUs (AMD EPYC), summing to 2.6 min.", "Together these used 78 vCPU-minutes."]}}